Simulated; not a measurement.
{"formula": "KZnPuTe3", "space_group": "Cmcm", "property": "effective masses", "method": {"name": "r²SCAN+rVV10 without spin–orbit coupling or phonons, as the bare bands' conductivity masses, averaged over each edge's carriers at 300 K", "program": "The DFT code and BoltzTraP2 26.3.1", "known_error": "We have no test on magnets or on bands as narrow as its electrons', whose masses depend strongly on the functional, and whose real carriers often hop as small polarons."}, "notes": ["A carrier's mass is the harmonic mean over directions.", "The distance to the next band is the least at one k-point, among the states within 0.1 eV of the edge.", "A density-of-states mass is that of one band with both spins which would hold as many carriers.", "The moments are held in their order, which a real crystal may have lost at 300 K. Another order, even of nearly the same energy, can halve or double a heavy mass.", "Values are capped at 50 mₑ. A heavier mass is only rough, and the interpolation's noise can make it far too light.", "In reality an actinide's 5f bands are much changed by spin–orbit coupling and by correlation, which are left out, so the figures for any edge that is made of them are only a rough guide.", "Coordinates of k are in the reciprocal axes of the conventional cell.", "The remaining notes are on the crystal's structure and ground state.", "A partly filled 5f shell has several states in r²SCAN, and a calculation can end in one that is up to 0.1 eV per atom above the lowest, with another gap and another ranking of the magnetic orders.", "r²SCAN+rVV10 can choose the wrong magnetic order, or give one to a crystal that really has none."], "caution": "Some of these results are doubtful; see the notes after them.", "structure": {"cell": {"a": 4.415, "b": 15.339, "c": 11.829}, "sites": [["K", "4c", 0, 0.2504, 0.25], ["Zn", "4c", 0, 0.5381, 0.25], ["Pu", "4a", 0, 0, 0], ["Te", "4c", 0, 0.9302, 0.25], ["Te", "8f", 0, 0.3649, 0.5663]], "relaxed_in": "r²SCAN+rVV10", "starting_structure": "a calculated one from the Alexandria database"}, "values": {"electron_mass_mₑ": 4.3, "electron_masses_by_direction_mₑ": {"along c": 1.8, "along a": 6.7, "along b": "over 50"}, "electron_density_of_states_mass_mₑ": 4.9, "effective_density_of_conduction_states_at_300_K_per_cm3": 2.7e+20, "conduction_bottom_at": "zone-boundary point k = (0.5, 0.5, 0)", "distance_to_the_next_conduction_band_of_its_spin_eV": 0.02, "distance_to_the_conduction_bottom_of_the_other_spin_eV": 1.09, "hole_mass_mₑ": 0.5, "hole_masses_by_direction_mₑ": {"along c": 0.23, "along a": 0.95, "along b": 1.9}, "hole_density_of_states_mass_mₑ": 0.42, "effective_density_of_valence_states_at_300_K_per_cm3": 6.9e+18, "valence_top_at": "Γ", "distance_to_the_next_valence_band_of_its_spin_eV": 0.16, "distance_to_the_valence_top_of_the_other_spin_eV": 0.67}, "ground_state": {"method": "r²SCAN+rVV10", "program": "dft", "energy_above_hull_meV_per_atom": 9, "magnetic_order": "ferromagnetic", "kind_of_order_is_decided_in_this_method": false}, "notes_on_the_results": {"notes": ["Electrons, whose edge lies at the zone-boundary point k = (0.5, 0.5, 0): 1.84 mₑ along c, 6.66 along a and 370 along b, with a harmonic mean of 4.30. Their density-of-states mass, that of one band with both spins which would hold as many carriers as all their valleys do, is 4.87 mₑ. At the edge's own wavevector, the next band of its spin lies 0.13 eV higher. Among the states within 0.1 eV of the edge, that vertical distance falls to about 0.02 eV. The other spin's edge lies about 1.09 eV higher.", "HSE06 puts the conduction bottom near k = (0.5, 0, 0), so the electrons' masses may differ from these.", "The gap of these bands, 0.42 eV, is well under HSE06's, 1.59, so a light band's mass is probably too light.", "The remaining notes are on the crystal's structure and ground state.", "The ground state's moments on plutonium are the spins alone, without the orbital moments that spin–orbit coupling brings. The real moments on plutonium, and their order, may be quite different, or they may vanish.", "The magnetic order is undecided, since the lowest states are too close to rank with confidence.", "The gap depends on the order: in r²SCAN+rVV10 and on the same k-points, another state, with opposed spins and no net moment, has a gap that is 0.08 eV wider.", "In r²SCAN+rVV10, a gap as narrow as this crystal's is often half the real one, or less."]}, "run_times": {"this_property": ["r²SCAN+rVV10 single point with band energies, 7 runs (12 atoms, 120 k-points, spin-polarised): from 70 s (bands at 1 k-point) to 5.5 min (bands at 249 k-points) on 16 vCPUs, summing to 24 min.", "BoltzTraP2, band interpolation and Boltzmann transport (12 atoms, 11 bands, 708 irreducible k-points): 19 s on 4 vCPUs (AMD EPYC).", "Together these used 6.4 vCPU-hours."]}}